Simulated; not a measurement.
{"formula": "Hf3SnCN", "space_group": "P-3m1", "property": "relaxed structure and formation energy", "method": {"name": "r²SCAN", "program": "dft", "known_error": "On alloys and other crystals with few anions or none in our tests, it missed measured formation enthalpies by 0.05 eV per atom and volumes by 1.5% on average. Its competing phases and elements may have used any of our builds. Put on one zero, their energies agreed within 0.13 meV per atom in nine of ten, but about one magnetic run in fifty ended in another state."}, "notes": ["A learned potential took the relaxation's first steps, and DFT finished it. No distortion of lower symmetry was looked for, except any that an order of spins or orbitals brings, so the crystal may be unstable against one.", "The values with spin–orbit coupling rest on a further run, with no atom moved. All the others leave it out.", "The hull is built from a list of measured and predicted phases of these elements, in the same method. Most of those were relaxed by a learned potential and then loosely by DFT, which in a few left the potential's cell as it was.", "In our tests the cohesive energies of 22 transition metals missed by 0.4 eV per atom on average, and a compound carries its elements' errors in proportion.", "The states at the Fermi level are averaged over about 0.1 eV.", "A label such as Hf1 counts that element's sites, in the structure's order.", "Our list of phases has no other structure of this formula, so none was compared."], "values": {"formation_energy_eV_per_atom": -1.141, "energy_above_hull_meV_per_atom": 54, "cohesive_energy_eV_per_atom": 6.93, "band_gap_eV": 0.0, "states_at_fermi_level_per_eV_per_atom": 0.19, "unenhanced_sommerfeld_coefficient_mJ_per_K2_per_mol_of_atoms": 0.45, "density_g_per_cm3": 12.34, "volume_Å3_per_atom": 15.25, "magnetic_order": "none", "formation_energy_with_spin_orbit_eV_per_atom": -1.139, "band_gap_with_spin_orbit_eV": 0.0, "states_at_fermi_level_with_spin_orbit_per_eV_per_atom": 0.19, "dimensions_of_bonding": 3, "is_polar": false, "nearest_neighbours_Å": {"Hf–C": 2.23, "Hf–N": 2.26, "Hf–Sn": 3.03}, "neighbours": {"Hf1": "6 C at 2.33 Å and 12 Hf (6 at 3.18 and 6 at 3.26 Å) [HfC₆ octahedron]", "Hf2": "6 N at 2.26 Å and 12 Hf (6 at 3.20 and 6 at 3.26 Å) [HfN₆ octahedron]", "Hf3": "3 C at 2.23 Å, 3 Sn at 3.06 Å and 9 Hf (3 at 3.18 and 6 at 3.26 Å)", "Hf4": "3 N at 2.31 Å, 3 Sn at 3.03 Å and 9 Hf (3 at 3.20 and 6 at 3.26 Å)", "Sn": "6 Hf (3 at 3.03 and 3 at 3.06 Å) and 6 Sn at 3.26 Å [anticuboctahedron]", "C": "6 Hf (3 at 2.23 and 3 at 2.33 Å) [CHf₆ octahedron]", "N": "6 Hf (3 at 2.26 and 3 at 2.31 Å) [NHf₆ octahedron]"}, "lowest_mixture_of_other_formulas": [{"formula": "Hf2SnC", "space_group": "P6_3/mmc", "share_of_atoms": 0.667, "formation_energy_eV_per_atom": -0.833, "structure_is_from": "the Materials Project"}, {"formula": "HfN", "space_group": "P6_3/mmc", "share_of_atoms": 0.333, "formation_energy_eV_per_atom": -1.918, "structure_is_from": "OQMD"}], "energy_above_that_mixture_meV_per_atom": 54}, "structure": {"cell": {"a": 3.262, "c": 19.864}, "sites": [["Hf", "1a", 0, 0, 0], ["Hf", "1b", 0, 0, 0.5], ["Hf", "2d", "1/3", "2/3", 0.1291], ["Hf", "2d", "1/3", "2/3", 0.3698], ["Sn", "2c", 0, 0, 0.2503], ["C", "2d", "1/3", "2/3", 0.9306], ["N", "2d", "1/3", "2/3", 0.5632]], "relaxed_in": "r²SCAN", "before_relaxation": {"source": "a calculated one from the Open Quantum Materials Database", "space_group": "P-3m1", "cell": {"a": 3.267, "c": 19.908}, "sites": [["Hf", "1a", 0, 0, 0], ["Hf", "1b", 0, 0, 0.5], ["Hf", "2d", "1/3", "2/3", 0.1291], ["Hf", "2d", "1/3", "2/3", 0.3701], ["Sn", "2c", 0, 0, 0.2503], ["C", "2d", "1/3", "2/3", 0.9306], ["N", "2d", "1/3", "2/3", 0.564]]}}, "notes_on_the_results": {"notes": ["Through its 0 to 6 C and 0 to 6 N, each Hf shares edges with 3 to 12 Hf, and corners with 6 to 9 Hf (Hf–C/N–Hf 90 to 178°). That count leaves out Sn.", "The formation energy is relative to hcp Hf, grey Sn, graphite and N₂ molecules.", "The HfN in the mixture lies 39 meV per atom below a measured form, which is in space group Fm-3m (COD 1539063).", "No lower state came from starting with parallel or opposed spins.", "Its electrons could fill whole bands, but these overlap the next by at least 1.45 eV."]}, "run_times": {"relaxation_and_ground_state": ["The learned potential PET-MAD, first guess at the structure, which DFT may not use (12 atoms): 19 s on 4 vCPUs (AMD EPYC).", "r²SCAN single point, 9 runs (12 atoms): from 11 s (242 k-points, light settings) to 44 s (225 k-points, spin-polarised, light settings) on 4 vCPUs (Intel Xeon), summing to 4.0 min.", "r²SCAN single point, 3 runs (24 atoms, spin-polarised, light settings): from 18 s (121 k-points) to 35 s (144 k-points) on 16 vCPUs, summing to 74 s.", "r²SCAN relaxation (12 atoms, 242 k-points, 9 steps): 38 s on 16 vCPUs (Intel Xeon).", "r²SCAN single point with band energies (12 atoms, 288 k-points, bands at 172 k-points): 12 s on 16 vCPUs (AMD EPYC).", "r²SCAN single point with density of states (12 atoms, 144 k-points, 1,152-point k-mesh for the density of states): 10 s on 16 vCPUs (AMD EPYC).", "r²SCAN+SOC single point with density of states (12 atoms, 144 k-points, 1,152-point k-mesh for the density of states): 50 s on 16 vCPUs (Intel Xeon).", "Together these used 67 vCPU-minutes."]}}